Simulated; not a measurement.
{"formula": "La6C2NS3", "space_group": "C2/m", "property": "plasma frequency and Fermi velocity", "method": {"name": "r²SCAN", "program": "The DFT code and BoltzTraP2 26.3.1", "known_error": "In our tests on 28 metals, its plasma frequencies missed the measured ones by 13% in the median and were mostly too high, most of all in the magnets Fe and FeSn, at 1.7 and 2.6 times the measured."}, "notes": ["BoltzTraP2 interpolated the bands from 222 irreducible k-points. The sums over the Fermi surface are at 300 K, without spin–orbit coupling. The plasma frequency is Drude's, unscreened. All electrons are taken to have one mean free path λ, which isn't calculated. Correlations that make electrons heavier are left out."], "values": {"plasma_frequency_eV": 2.84, "rms_fermi_velocity_1e5_m_per_s": 5.96, "resistivity_times_mean_free_path_1e-16_ohm_m2": 36.8, "lowest_plasma_frequency_eV": 2.68, "highest_plasma_frequency_eV": 3.04, "resistivity_times_mean_free_path_along_best_axis_1e-16_ohm_m2": 32.2, "resistivity_times_mean_free_path_along_worst_axis_1e-16_ohm_m2": 40.8}, "structure": {"cell": {"a": 6.859, "b": 11.875, "c": 7.15, "beta": 108.65}, "sites": [["La", "4i", 0.26, 0, 0.7843], ["La", "8j", 0.2376, 0.1657, 0.2153], ["C", "4g", 0, 0.3335, 0], ["N", "2a", 0, 0, 0], ["S", "2d", 0, 0.5, 0.5], ["S", "4h", 0, 0.1679, 0.5]], "relaxed_in": "r²SCAN", "starting_structure": "a calculated one from the Alexandria database"}, "ground_state": {"method": "r²SCAN", "program": "dft", "energy_above_hull_meV_per_atom": 28, "magnetic_order": "none"}, "notes_on_the_results": {"notes": ["The plasma frequency is 3.04 eV at 15° from the normal to the bc plane, 2.79 along b and 2.68 at 15° from c, with a root mean square of 2.84. On their own k-mesh, these sums have 0.20 states per eV and atom at the Fermi level.", "The resistivity times λ is 32.2 × 10⁻¹⁶ Ω m² at 17° from the normal to the bc plane, 38.6 along b and 40.8 at 17° from c, with a harmonic mean of 36.8."]}, "run_times": {"this_property": ["r²SCAN single point with band energies, 3 runs (12 atoms, 180 k-points): from 18 s (bands at 222 k-points) to 30 s (bands at 320 k-points) on 16 vCPUs (AMD EPYC), summing to 68 s.", "BoltzTraP2, band interpolation and Boltzmann transport, 2 runs (12 atoms, 3 bands): 3 s (84 irreducible k-points) and 3 s (222 irreducible k-points) on 4 vCPUs (AMD EPYC).", "Together these used 19 vCPU-minutes."]}}